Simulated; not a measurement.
{"formula": "Cr2(PO4)(P2O7)", "space_group": "C2/c", "property": "phonon spectrum", "method": {"name": "harmonic phonons by finite displacements in r²SCAN+U", "program": "The DFT code for the forces and phonopy 4.13 for the interpolation, with our own scripts for the force constants and sums", "known_error": "In our tests on crystals that r²SCAN makes magnetic metals, the highest optical frequency at Γ, without any longitudinal shift, was typically 4% from the measured one and at worst 19% (12 crystals), but it gave a stable ferromagnet (hcp Co) a large imaginary mode in two programs."}, "notes": ["The force constants are from frozen waves at 6 distinct wavevectors, on a superlattice that is at least 14 Å across.", "The electrons are smeared by 0.15 eV, which weakens any anomaly that comes from the Fermi surface.", "The sums over the modes are given whether or not the crystal survives to each temperature, and leave out anharmonicity, thermal expansion, the electrons' part and the spins' part.", "The k-points can move a metal's low modes far: in our tests a denser mesh raised one by half in one metal, and made a large imaginary one real in another.", "An instability that the Fermi surface causes between the calculated wavevectors could be missed, as could a weak one to a uniform strain.", "The Debye temperature is that of a Debye spectrum with the same mean frequency, and can lie far from the usual one, which rests on the sound waves.", "The dispersion's lines are in the reciprocal axes of the conventional cell, and run from Γ up to the wave that doubles the primitive cell. A point with * is interpolated, which is least sure for the lowest branches, and can make a real mode imaginary. Only the lowest and the highest modes are listed, and … stands for the rest.", "Wavevectors q are in the reciprocal axes of the conventional cell.", "The remaining notes are on the crystal's structure and ground state.", "In our tests on oxides, the gap in r²SCAN with a U missed measured ones by 0.5 eV on average, and was about as often too wide as too narrow.", "r²SCAN+U can choose the wrong magnetic order, or give one to a crystal that really has none."], "caution": "Some of these results are doubtful; see the notes after them.", "structure": {"cell": {"a": 11.436, "b": 8.37, "c": 8.713, "beta": 113.72}, "sites": [["Cr", "8f", 0.1259, 0.2392, 0.0391], ["P", "4e", 0, 0.0426, 0.25], ["P", "8f", 0.1097, 0.4364, 0.7099], ["O", "4e", 0, 0.4796, 0.25], ["O", "8f", 0.0446, 0.3232, 0.5652], ["O", "8f", 0.0769, 0.056, 0.9047], ["O", "8f", 0.0949, 0.1474, 0.2122], ["O", "8f", 0.1856, 0.4329, 0.1754], ["O", "8f", 0.1901, 0.3417, 0.8718]], "relaxed_in": "r²SCAN+U (U = 1 eV on Cr)", "starting_structure": "a calculated one from the Materials Project"}, "values": {"has_imaginary_modes": false, "highest_frequency_cm-1": 1143, "optical_frequencies_at_gamma_cm-1": [61, 110, 147, 147, 153, 162, 163, 165, 170, 189, 191, 198, 198, 214, 218, 221, 223, 230, 233, 245, 257, 257, 263, 274, 285, 286, 287, 299, 303, 330, 330, 333, 338, 346, 349, 350, 355, 360, 373, 392, 406, 407, 409, 410, 413, 433, 435, 436, 443, 461, 467, 481, 502, 516, 525, 538, 540, 546, 555, 562, 569, 576, 582, 590, 601, 628, 634, 639, 639, 772, 786, 881, 899, 915, 918, 958, 958, 972, 987, 991, 1010, 1010, 1030, 1058, 1060, 1068, 1074, 1082, 1098, 1128, 1131, 1131, 1138], "frequencies_at_zone_boundary_cm-1": {"q = (1, 0, 0)": [69, 89, 99, 100, 128, 130, 130, 146, 153, 155, 163, 171, 183, 185, 189, 190, 203, 217, 218, 224, 225, 226, 245, 261, 264, 270, 280, 282, 287, 291, 300, 307, 326, 328, 331, 338, 340, 347, 350, 359, 367, 378, 380, 392, 410, 413, 418, 423, 424, 430, 440, 461, 462, 464, 469, 486, 515, 520, 543, 549, 550, 550, 557, 561, 571, 582, 602, 612, 626, 634, 641, 641, 774, 785, 880, 899, 910, 929, 958, 970, 975, 980, 999, 1000, 1010, 1030, 1055, 1058, 1067, 1067, 1088, 1092, 1122, 1128, 1132, 1142], "q = (1/2, 1/2, 0)": [69, 91, 96, 98, 110, 118, 136, 140, 142, 154, 162, 170, 176, 183, 192, 198, 209, 213, 216, 227, 232, 244, 245, 246, 265, 266, 281, 284, 286, 297, 301, 308, 321, 328, 329, 338, 339, 353, 357, 361, 368, 376, 376, 400, 407, 410, 412, 416, 424, 434, 443, 444, 461, 465, 473, 489, 520, 529, 530, 547, 548, 550, 565, 570, 571, 596, 604, 607, 622, 628, 638, 643, 773, 786, 877, 908, 914, 918, 957, 964, 976, 981, 995, 1001, 1016, 1031, 1059, 1061, 1062, 1068, 1085, 1094, 1126, 1132, 1137, 1140], "q = (1/2, 1/2, 1/2)": [81, 81, 89, 109, 112, 128, 133, 140, 144, 152, 164, 166, 172, 179, 184, 194, 207, 209, 224, 226, 235, 240, 255, 255, 270, 274, 276, 277, 289, 299, 305, 310, 314, 318, 327, 340, 343, 353, 355, 358, 364, 375, 398, 407, 408, 410, 416, 417, 423, 427, 431, 448, 464, 468, 474, 484, 523, 530, 535, 544, 549, 552, 556, 563, 583, 597, 601, 610, 619, 620, 637, 647, 778, 782, 897, 898, 909, 920, 964, 972, 973, 982, 994, 1006, 1011, 1014, 1055, 1063, 1066, 1069, 1086, 1093, 1128, 1131, 1137, 1139], "q = (0, 0, 1/2)": [88, 88, 96, 96, 103, 103, 126, 126, 163, 163, 176, 176, 185, 185, 191, 191, 210, 210, 231, 231, 237, 237, 243, 243, 258, 258, 270, 270, 290, 290, 302, 302, 326, 326, 337, 337, 343, 343, 372, 372, 381, 381, 391, 391, 408, 408, 412, 412, 427, 427, 439, 439, 464, 464, 487, 487, 529, 529, 539, 539, 542, 542, 562, 562, 588, 588, 598, 598, 627, 627, 638, 638, 779, 779, 891, 891, 915, 915, 969, 969, 977, 977, 1000, 1000, 1011, 1011, 1062, 1062, 1067, 1067, 1089, 1089, 1129, 1129, 1134, 1134], "q = (1, 0, 1/2)": [98, 98, 108, 108, 123, 123, 138, 138, 158, 158, 166, 166, 180, 180, 203, 203, 207, 207, 216, 216, 224, 224, 258, 258, 259, 259, 279, 279, 289, 289, 303, 303, 308, 308, 341, 341, 346, 346, 362, 362, 373, 373, 399, 399, 402, 402, 416, 416, 433, 433, 441, 441, 471, 471, 473, 473, 522, 522, 533, 533, 546, 546, 568, 568, 590, 590, 600, 600, 627, 627, 644, 644, 780, 780, 889, 889, 918, 918, 967, 967, 975, 975, 1006, 1006, 1011, 1011, 1059, 1059, 1068, 1068, 1091, 1091, 1124, 1124, 1138, 1138]}, "dispersion_cm-1": {"(ζ, 0, 0)": {"ζ = 0": [0, 0, 0, 61, 110, 147, 147, 153, 162, 163, 165, 170, 189, 191, 198, 198, 214, "…", 1082, 1098, 1128, 1131, 1131, 1138], "ζ = 1/2*": [59, 62, 86, 88, 97, 141, 145, 146, 150, 158, 164, 174, 179, 186, 191, "…", 1096, 1124, 1126, 1132, 1142], "ζ = 1": [69, 89, 99, 100, 128, 130, 130, 146, 153, 155, 163, 171, 183, 185, 189, "…", 1092, 1122, 1128, 1132, 1142]}, "(0, ζ, 0)": {"ζ = 0": [0, 0, 0, 61, 110, 147, 147, 153, 162, 163, 165, 170, 189, 191, 198, 198, 214, "…", 1082, 1098, 1128, 1131, 1131, 1138], "ζ = 1/2*": [54, 84, 89, 112, 119, 124, 130, 139, 149, 154, 161, 165, 174, 185, 198, "…", 1094, 1128, 1134, 1134, 1138], "ζ = 1": [69, 89, 99, 100, 128, 130, 130, 146, 153, 155, 163, 171, 183, 185, 189, "…", 1092, 1122, 1128, 1132, 1142]}, "(0, 0, ζ)": {"ζ = 0": [0, 0, 0, 61, 110, 147, 147, 153, 162, 163, 165, 170, 189, 191, 198, 198, 214, "…", 1082, 1098, 1128, 1131, 1131, 1138], "ζ = 1/4*": [46, 54, 67, 76, 114, 126, 138, 153, 153, 164, 167, 175, 181, 188, 190, "…", 1095, 1128, 1130, 1132, 1137], "ζ = 1/2": [88, 88, 96, 96, 103, 103, 126, 126, 163, 163, 176, 176, 185, 185, 191, 191, 210, 210, 231, 231, 237, 237, 243, 243, 258, 258, 270, 270, 290, 290, "…", 1062, 1062, 1067, 1067, 1089, 1089, 1129, 1129, 1134, 1134]}}, "density_of_states": {"bin_width_cm-1": 100, "percent_of_modes": [3, 13, 15, 14, 13, 11, 6, 2, 2, 8, 9, 4]}, "mean_frequency_cm-1": 513, "mean_frequency_by_element_cm-1": {"Cr": 322, "P": 615, "O": 519}, "debye_temperature_of_the_mean_frequency_K": 983, "widest_gap_cm-1": 125, "branch_groups": [{"branches": 56, "range_cm-1": [0, 502], "kinetic_energy_percent": {"O": 70, "Cr": 18, "P": 12}}, {"branches": 16, "range_cm-1": [515, 647], "kinetic_energy_percent": {"O": 63, "P": 27, "Cr": 10}}, {"branches": 2, "range_cm-1": [772, 787], "kinetic_energy_percent": {"O": 50, "P": 49}}, {"branches": 4, "range_cm-1": [877, 929], "kinetic_energy_percent": {"O": 72, "P": 28}}, {"branches": 8, "range_cm-1": [957, 1032], "kinetic_energy_percent": {"O": 71, "P": 28}}, {"branches": 4, "range_cm-1": [1053, 1074], "kinetic_energy_percent": {"O": 89, "P": 10}}, {"branches": 2, "range_cm-1": [1082, 1098], "kinetic_energy_percent": {"O": 76, "P": 24}}, {"branches": 4, "range_cm-1": [1122, 1143], "kinetic_energy_percent": {"O": 57, "P": 43}}], "zero_point_energy_meV_per_atom": 95.3, "vibrational_free_energy_meV_per_atom": {"50 K": 95, "100 K": 94, "200 K": 89, "298 K": 77, "600 K": 11, "1000 K": -128}, "vibrational_entropy_J_per_K_mol_atoms": {"50 K": 0.6, "100 K": 2.8, "200 K": 8.6, "298 K": 14.1, "600 K": 27.2, "1000 K": 38.8}, "isochoric_heat_capacity_J_per_K_mol_atoms": {"50 K": 1.6, "100 K": 5.3, "200 K": 11.7, "298 K": 15.7, "600 K": 21.4, "1000 K": 23.5}, "isochoric_specific_heat_at_298_K_J_per_g_K": 0.676, "mean_on_site_force_constant_N_per_m": {"Cr": 392, "P": 901, "O": 351}, "rms_displacement_along_one_axis_at_298_K_Å": {"Cr": 0.062, "P": 0.064, "O": 0.091}, "rms_displacement_along_one_axis_at_0_K_Å": {"Cr": 0.037, "P": 0.039, "O": 0.057}, "rms_displacement_by_axis_at_298_K_Å": {"Cr": {"a": 0.063, "b": 0.062, "c": 0.06}, "P": {"a": 0.065, "b": 0.062, "c": 0.064}, "O": {"a": 0.085, "b": 0.093, "c": 0.091}}}, "ground_state": {"method": "r²SCAN+U", "program": "dft", "energy_above_hull_meV_per_atom": 12, "magnetic_order": "ferromagnetic", "kind_of_order_is_decided_in_this_method": false}, "notes_on_the_results": {"notes": ["The zone's boundary is listed only where a wave doubles the cell. The softest mode there has 86% of its kinetic energy on O and 13% on P. O moves furthest.", "It's calculated as a metal, without LO–TO splitting, so if the real crystal has a gap, the top of each band of modes may be too low.", "The forces are those of its calculated ferromagnetic order at 0 K.", "The remaining notes are on the crystal's structure and ground state.", "The magnetic order is undecided, since the lowest states are too close to rank with confidence."]}, "run_times": {"this_property": ["r²SCAN+U single point, 222 runs (spin-polarised): from 66 s (32 atoms, 144 k-points) to 8.7 min (64 atoms, 72 k-points) on 16 vCPUs, summing to 16 h.", "phonopy, phonon spectrum and thermal properties from given force constants (32 atoms): 2 s on 4 vCPUs (AMD EPYC).", "phonopy, phonon density of states from given force constants (32 atoms): 2 s on 4 vCPUs (AMD EPYC).", "phonopy, phonon dispersion from given force constants (32 atoms): 1 s on 4 vCPUs (AMD EPYC).", "Together these used 250 vCPU-hours."]}}